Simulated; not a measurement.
{"material": "amorphous Sb₂₂Te₆₅Se₁₃", "family": "selector and phase-change alloys", "design": {"base": "Te", "second": "Se", "second_percent": 13, "third": "Sb", "third_percent": 22, "fourth": null, "fourth_percent": 0}, "nominal_atomic_percent": {"Sb": 22.0, "Se": 13.0, "Te": 65.0}, "method": "One cell of this glass. A learned potential (a NEP) made a melt of about 100 atoms at 1400 K. The DFT code then cooled it on r²SCAN+rVV10's own forces, from 1200 to 300 K at 14 K/ps under 0.3 GPa, at Γ, with large-core PAW datasets, a cutoff of 300 eV, a smearing of 0.15 eV, steps of 10 fs and a loose convergence of the electrons. It then relaxed the atoms and the volume at 0 K, with its usual datasets. One cell's values scatter about the glass's. The load was chosen to bring six trial glasses near their measured densities when a learned potential cooled them. So fast a quench leaves more disorder than a real glass has, and the composition may really crystallise or unmix. The DFT code calculated the cells in r²SCAN+rVV10 at Γ, without spin. A cell counts as relaxed if no force is over 0.15 eV/Å. A learned potential proposes how the ions follow a strain or a field, and directions in which it slides are pinned. That can leave one cell's modulus a fifth too high. The moduli are Voigt's averages, an upper bound. Neighbours are counted within 0.4 Å of the sum of their covalent radii but not across four-membered rings, and their means are over the atoms. The mean bond length averages each kind of bond's median. The formation energy is from the elements' crystals, in the same build and at the same cutoff but on their own k-meshes, with no correction. The electrons' responses are plain r²SCAN's. ε∞ and the Born charges are by perturbation theory, on a shifted 2×2×2 mesh. The spectrum is the DFT code's, of independent electrons on a 2×2×2 mesh, with the empty bands raised by HSE06's shift. Tauc's line is fitted where α is 100,000 to 400,000 per cm. The index is at 1550 nm, from that spectrum alone. The index leaves out the defects' absorption, below the Tauc gap or under 0.25 eV in r²SCAN. From that cut up to the foot of the range of Tauc's fit, or to 0.2 eV above the cut if that is higher, ε₂ is capped by a curve of Tauc's form, (1 − cut/E)², which is scaled to meet the spectrum there, so that ε₂ falls to zero with no step. That shape is a choice. The cut, and the share of ε₂ that the cap keeps, are the whole glass's. A nearly gapless cell's index can be a fifth from the others'. In plain r²SCAN this cell's gap is 0.87 eV at Γ, but 0.68 eV on the spectrum's mesh, so a gap at Γ overstates its band gap.", "check_against_measurements": "None of these values has been checked against measurements.", "atoms_in_the_cell": {"Sb": 22, "Se": 13, "Te": 65}, "density_g_per_cm3": 5.376, "youngs_modulus_gpa": null, "mean_coordination": 2.28, "mean_bond_length_angstrom": 2.776, "formation_energy_ev_per_atom": 0.035, "static_dielectric_constant": 24.806, "refractive_index": 3.901, "tauc_gap_ev": 1.003, "bulk_modulus_gpa": null, "shear_modulus_gpa": null, "electronic_dielectric_constant": 13.918, "hse06_gap_between_levels_at_gamma_ev": 1.211, "failures": [], "structure_relaxed_by_dft": {"cubic_cell_side_angstrom": 15.476, "positions_angstrom": {"Sb": [[15.422, 10.06, 0.078], [9.262, 2.968, 3.954], [2.497, 5.235, 1.685], [6.78, 2.656, 13.766], [6.772, 6.811, 9.557], [13.36, 12.413, 8.471], [3.574, 5.006, 12.612], [15.4, 12.437, 11.62], [0.935, 0.643, 6.707], [3.862, 3.431, 8.049], [7.16, 15.148, 10.92], [3.544, 13.433, 11.245], [6.454, 4.205, 1.681], [10.624, 8.359, 8.75], [1.648, 13.063, 1.946], [7.023, 11.167, 8.253], [2.545, 6.751, 6.554], [4.395, 8.514, 0.748], [5.198, 8.626, 5.428], [7.97, 8.703, 2.326], [13.133, 7.013, 13.612], [9.936, 10.404, 10.744]], "Se": [[4.829, 6.012, 2.677], [3.217, 4.39, 5.717], [7.117, 13.76, 13.114], [10.602, 10.056, 6.663], [8.73, 13.663, 3.383], [1.758, 11.717, 14.582], [5.786, 13.604, 9.316], [8.355, 5.285, 3.138], [3.009, 15.177, 1.257], [2.024, 7.468, 0.329], [13.228, 13.56, 10.83], [3.866, 5.773, 9.137], [1.263, 14.453, 12.605]], "Te": [[8.245, 0.7, 6.719], [0.766, 9.424, 4.057], [15.091, 2.277, 4.751], [12.992, 10.331, 5.693], [11.848, 12.053, 3.866], [6.76, 2.276, 5.004], [7.617, 13.723, 5.692], [13.788, 6.788, 7.724], [0.929, 1.019, 10.74], [5.645, 3.54, 11.371], [13.279, 8.932, 9.642], [0.182, 2.904, 0.475], [7.18, 15.029, 1.873], [1.01, 13.483, 4.749], [9.453, 3.578, 10.34], [7.293, 10.553, 0.23], [12.625, 4.208, 11.257], [3.45, 9.951, 3.437], [14.952, 5.248, 12.429], [8.946, 1.611, 1.341], [4.288, 11.063, 14.971], [9.883, 14.773, 10.257], [10.646, 9.127, 2.693], [13.063, 0.478, 13.963], [3.608, 9.388, 10.017], [3.538, 3.503, 15.023], [11.093, 10.638, 14.9], [2.605, 8.37, 12.488], [0.847, 6.329, 8.819], [11.094, 6.237, 1.399], [4.38, 10.655, 7.213], [10.612, 14.897, 14.723], [14.703, 9.254, 12.946], [7.752, 8.408, 7.37], [1.828, 1.639, 2.45], [1.097, 9.485, 8.887], [11.509, 3.678, 0.063], [5.094, 7.325, 13.299], [13.167, 14.47, 4.488], [8.941, 9.015, 14.129], [9.34, 2.068, 12.668], [6.823, 10.55, 4.118], [3.247, 0.069, 9.46], [13.735, 7.022, 0.882], [13.532, 3.861, 6.472], [14.557, 14.095, 1.343], [3.461, 0.999, 5.389], [10.698, 6.632, 5.634], [7.138, 10.229, 10.924], [6.895, 4.873, 7.426], [13.24, 2.565, 1.895], [0.915, 12.412, 8.9], [10.388, 12.668, 13.049], [12.889, 14.969, 7.212], [10.154, 12.419, 8.699], [13.875, 12.311, 14.802], [13.005, 1.486, 11.382], [4.751, 14.741, 13.453], [9.65, 4.53, 7.135], [0.772, 6.688, 4.301], [0.982, 2.915, 8.483], [12.269, 4.946, 4.037], [7.507, 5.228, 14.737], [9.181, 6.209, 11.131], [3.723, 13.701, 5.394]]}}, "notes_on_the_results": {"why_null": "Values of youngs_modulus_gpa, bulk_modulus_gpa and shear_modulus_gpa that aren't known to be sound are left out."}, "run_times": ["melt and quench on a learned NEP in LAMMPS, and an anneal on PET-MAD-S 1.6, of which only 4 hot melts are used here, 6 runs (100 atoms): 1,063 to 1,409 s each on 4 vCPUs (AMD EPYC).", "r²SCAN+rVV10 dynamics in the DFT code, for one of a quench's four stages, 16 runs (100 atoms): 183 to 272 s each on one H100.", "r²SCAN+rVV10 relaxation, 4 runs (100 atoms): 225 to 1,189 s each on 8 vCPUs (AMD EPYC, Intel Xeon).", "r²SCAN optical spectrum and HSE06 levels in the DFT code, 4 runs (100 atoms): 143 to 305 s each on 16 vCPUs (AMD EPYC, Intel Xeon).", "r²SCAN+rVV10 elastic constants in the DFT code, with the ions' moves proposed by the learned potential PET-MAD-S 1.6, 4 runs (100 atoms): 372 to 537 s each on 16 vCPUs (Intel Xeon).", "r²SCAN response to a field in the DFT code, 4 runs (100 atoms): 27 to 46 s each on one H100.", "r²SCAN+rVV10 force constants in the DFT code, along moves proposed by the learned potential PET-MAD-S 1.6, 4 runs (100 atoms): 126 to 263 s each on 16 vCPUs (AMD EPYC, Intel Xeon)."]}